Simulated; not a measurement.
{"formula": "MnNbVO6", "space_group": "Cm", "property": "relaxed structure and formation energy", "method": {"name": "r²SCAN+U (U = 1.7 eV on Mn and 1 eV on V)", "program": "dft", "known_error": "On oxides and halides with a U in our tests, it missed measured formation enthalpies by 0.03 eV per atom and volumes by 1% on average. Its competing phases and elements may have used any of our builds. Put on one zero, their energies agreed within 0.13 meV per atom in nine of ten, but about one magnetic run in fifty ended in another state."}, "notes": ["A learned potential took the relaxation's first steps, and DFT finished it. No distortion of lower symmetry was looked for, except any that an order of spins or orbitals brings, so the crystal may be unstable against one.", "The hull is built from a list of measured and predicted phases of these elements, in the same method. Most of those were relaxed by a learned potential and then loosely by DFT, which in a few left the potential's cell as it was.", "The energies of the metals with a U, and of O₂, F₂ and Cl₂, each have a shift that is fitted to measured formation enthalpies.", "A label such as O1 counts that element's sites, in the structure's order.", "The formation energy is relative to Mn's fitted energy, bcc Nb, V's fitted energy and O₂'s fitted energy.", "Our list of phases has no other structure of this formula, so none was compared.", "Its gap is called direct or indirect in the zone of the magnetic cell, which is twice as large as the crystal's primitive cell and folds its bands.", "In our tests on oxides of divalent Mn or Ni, the gap in r²SCAN with a U was mostly too narrow, by up to 1.8 eV.", "r²SCAN+U can choose the wrong magnetic order, or give one to a crystal that really has none."], "values": {"formation_energy_eV_per_atom": -2.561, "energy_above_hull_meV_per_atom": 36, "band_gap_eV": 1.44, "gap_is_direct": false, "least_direct_gap_eV": 1.57, "density_g_per_cm3": 4.55, "volume_Å3_per_atom": 11.96, "magnetic_order": "antiferromagnetic", "kind_of_order_is_decided_in_this_method": true, "net_moment_μB_per_formula_unit": 0.0, "dimensions_of_bonding": 3, "is_polar": true, "nearest_neighbours_Å": {"V–O": 1.66, "Nb–O": 1.82, "Mn–O": 2.07}, "neighbours": {"Mn": "6 O at 2.07 to 2.31 Å [MnO₆ octahedron, uneven bonds, angles 74 to 109°]", "Nb": "6 O (4 at 1.82 to 1.94 and 2 at 2.24 to 2.38 Å) [NbO₆ octahedron, uneven bonds, angles 71 to 105°]", "V": "6 O (5 at 1.66 to 2.10 and 1 at 2.40 Å) [VO₆ octahedron, uneven bonds, angles 75 to 106°]", "O1": "1 Nb at 1.83 Å, 1 Mn at 2.07 Å (Nb–O–Mn 132°) and 1 V at 2.40 Å", "O2": "2 V at 1.89 Å (149° apart) and 1 Nb at 2.24 Å", "O3": "1 Nb at 1.82 Å and 2 Mn at 2.24 Å", "O4": "1 V at 1.66 Å and 2 Mn at 2.31 Å", "O5": "2 Nb at 1.94 Å and 1 V at 2.10 Å", "O6": "1 V at 1.70 Å, 1 Mn at 2.10 Å (V–O–Mn 133°) and 1 Nb at 2.38 Å"}, "shortest_distances_of_other_pairs_Å": {"Nb–V": 3.26, "Mn–V": 3.48, "Mn–Nb": 3.52, "Mn–Mn": 3.65, "Nb–Nb": 3.65, "V–V": 3.65}, "lowest_mixture_of_other_formulas": [{"formula": "Mn2V2O7", "space_group": "C2/m", "share_of_atoms": 0.407, "formation_energy_eV_per_atom": -2.33}, {"formula": "MnNb2O6", "space_group": "Pbcn", "share_of_atoms": 0.333, "formation_energy_eV_per_atom": -2.861, "structure_is_from": "the Materials Project"}, {"formula": "NbVO5", "space_group": "Pnma", "share_of_atoms": 0.259, "formation_energy_eV_per_atom": -2.678, "structure_is_from": "the Materials Project"}], "energy_above_that_mixture_meV_per_atom": 36}, "structure": {"cell": {"a": 9.576, "b": 3.645, "c": 6.77, "beta": 114.39}, "sites": [["Mn", "2a", 0, 0, 0], ["Nb", "2a", 0.1835, 0, 0.6362], ["V", "2a", 0.8145, 0, 0.3481], ["O", "2a", 0.0184, 0, 0.7059], ["O", "2a", 0.3053, 0, 0.4169], ["O", "2a", 0.3506, 0, 0.8943], ["O", "2a", 0.663, 0, 0.1104], ["O", "2a", 0.6942, 0, 0.5458], ["O", "2a", 0.9713, 0, 0.2912]], "relaxed_in": "r²SCAN+U (U = 1.7 eV on Mn and 1 eV on V)", "before_relaxation": {"source": "a calculated one from the Open Quantum Materials Database", "space_group": "Cm", "cell": {"a": 9.465, "b": 3.639, "c": 6.752, "beta": 114.26}, "sites": [["Mn", "2a", 0, 0, 0], ["Nb", "2a", 0.1784, 0, 0.6338], ["V", "2a", 0.8118, 0, 0.3462], ["O", "2a", 0.0065, 0, 0.6985], ["O", "2a", 0.3031, 0, 0.4119], ["O", "2a", 0.3466, 0, 0.8981], ["O", "2a", 0.6575, 0, 0.1004], ["O", "2a", 0.6865, 0, 0.5363], ["O", "2a", 0.972, 0, 0.2881]]}}, "notes_on_the_results": {"notes": ["Through its 6 O, Mn shares edges with 2 Mn, and corners with 4 Nb and 4 V. Through its 6 O, Nb shares edges with 3 V, and corners with 4 Mn and 2 Nb (Nb–O–Nb 140°). Through its 6 O, V shares edges with 3 Nb, and corners with 4 Mn and 2 V (V–O–V 149°).", "Occupations of the d shells' natural orbitals, out of 1 for each spin, with U = 1.7 eV on Mn and 1 eV on V: Mn, majority 1.00, 0.99 × 2, 0.97, 0.96 and minority 0.10, 0.07, 0.03 × 2, 0.02; V, majority 0.38, 0.37, 0.33, 0.32, 0.28 and minority 0.37, 0.34, 0.28, 0.26, 0.23."]}, "run_times": {"relaxation_and_ground_state": ["The learned potential PET-OMat, first guess at the structure, which DFT may not use (9 atoms): 9 s on 4 vCPUs (AMD EPYC).", "r²SCAN+U single point, 11 runs (spin-polarised): from 11 s (9 atoms, 100 k-points, light settings) to 25 s (18 atoms, 54 k-points, light settings) on 4 vCPUs, summing to 3.1 min.", "r²SCAN+U single point, 9 runs (spin-polarised): from 8 s (18 atoms, 50 k-points, light settings) to 67 s (36 atoms, 40 k-points, light settings) on 16 vCPUs, summing to 3.4 min.", "r²SCAN+U relaxation (9 atoms, 100 k-points, spin-polarised, 7 steps): 12 s on 16 vCPUs (AMD EPYC).", "r²SCAN+U single point with band energies, 2 runs (18 atoms, 200 k-points, spin-polarised): 22 s (bands at 32 k-points) and 34 s (bands at 103 k-points) on 16 vCPUs (AMD EPYC).", "Together these used 86 vCPU-minutes."]}}